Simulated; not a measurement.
{"formula": "FeTc2O8", "space_group": "C2/m", "property": "electric field gradients and quadrupole couplings", "method": {"name": "r²SCAN+rVV10", "program": "dft", "known_error": "In our tests on 74 crystals, none a known magnet or with a U, 83 quadrupole couplings lay typically 10% from the measured ones, but small ones can be far off, and in four salts with nearly degenerate d orbitals Fe's Mössbauer splittings were mostly 1.6 to 3 times too large."}, "notes": ["The gradients are for atoms at rest. Vzz is the tensor's principal value of largest size. A coupling is the size of eQVzz/h, for the isotope's tabulated quadrupole moment Q (Stone, IAEA, INDC(NDS)-0833, 2021). A site's number counts its element's sites in the structure's order.", "The gradients are those of the magnetic state, whose order, uneven filling of the orbitals or slight distortion can give a site a gradient or an asymmetry that the structure's symmetry forbids. Where it makes a site's atoms differ, the largest is given. An NQR line leaves out the hyperfine field of that order, which would split it.", "The remaining notes are on the crystal's structure and ground state.", "Without a U, r²SCAN+rVV10 can turn an insulating oxide or halide with moments into a metal.", "r²SCAN+rVV10 can give a metal moments that are too large, or that the real one lacks, and can choose the wrong order."], "caution": "Some of these results are doubtful; see the notes after them.", "values": {"sites": {"Fe": {"Vzz_1e21_V_per_m2": 5.45, "asymmetry": 0.72}, "Tc": {"Vzz_1e21_V_per_m2": 3.08, "asymmetry": 0.23, "isotope": "99Tc", "quadrupole_coupling_size_MHz": 9.59, "highest_NQR_line_MHz": 1.59}, "O1": {"Vzz_1e21_V_per_m2": 5.36, "asymmetry": 0.16, "Vzz_axis": "towards a neighbouring Tc", "isotope": "17O", "quadrupole_coupling_size_MHz": 3.32, "highest_NQR_line_MHz": 0.99}, "O2": {"Vzz_1e21_V_per_m2": 3.09, "asymmetry": 0.25, "Vzz_axis": "towards a neighbouring Tc", "isotope": "17O", "quadrupole_coupling_size_MHz": 1.91, "highest_NQR_line_MHz": 0.567}, "O3": {"Vzz_1e21_V_per_m2": 5.36, "asymmetry": 0.35, "Vzz_axis": "towards a neighbouring Tc", "isotope": "17O", "quadrupole_coupling_size_MHz": 3.32, "highest_NQR_line_MHz": 0.973}}}, "structure": {"cell": {"a": 9.575, "b": 5.698, "c": 5.718, "beta": 90.49}, "sites": [["Fe", "2a", 0, 0, 0], ["Tc", "4i", 0.3252, 0, 0.2945], ["O", "4i", 0.1456, 0, 0.2502], ["O", "4i", 0.3564, 0, 0.5861], ["O", "8j", 0.1053, 0.2511, 0.8343]], "relaxed_in": "r²SCAN+rVV10", "starting_structure": "a guess, made by putting other elements into another crystal's structure, and relaxing or resizing it with learned potentials"}, "ground_state": {"method": "r²SCAN+rVV10", "program": "dft", "energy_above_hull_meV_per_atom": 0, "magnetic_order": "ferromagnetic", "kind_of_order_is_decided_in_this_method": false}, "notes_on_the_results": {"notes": ["By Löwdin's projections, O1's p orbital along the axis of Vzz holds 1.50 electrons, and the two across it 1.65 each on average; O2's p orbital along the axis of Vzz holds 1.46 electrons, and the two across it 1.59 each on average; O3's p orbital along the axis of Vzz holds 1.50 electrons, and the two across it 1.66 each on average. These counts move charge from anions to cations, so they compare only between sites with like neighbours, and to about 0.03 electron. In our tests an imbalance of under 0.2 electron followed the gradient poorly.", "At Fe and Tc, a coarser mesh of k-points may change the gradient by up to a quarter, or by 0.04 × 10²¹ V/m² where it is small.", "The remaining notes are on the crystal's structure and ground state.", "The crystal's relaxation moved far from the starting structure.", "The crystal's relaxation began in space group P-3m1 with 11 atoms in the primitive cell, and didn't keep that symmetry.", "The magnetic order is undecided, since the lowest states are too close to rank with confidence.", "The ground state's Fermi level lies about 0.6 eV above a gap of about 1.3 eV, with 1 electron between them for every 11 atoms."]}, "run_times": {"this_property": ["r²SCAN+rVV10 single point with electric field gradients, 2 runs (11 atoms, spin-polarised): 67 s (588 k-points) and 1.9 min (1,400 k-points) on 16 vCPUs (Intel Xeon).", "r²SCAN+rVV10 single point (11 atoms, 588 k-points, spin-polarised): 19 s on 16 vCPUs (AMD EPYC).", "Together these used 54 vCPU-minutes."]}}